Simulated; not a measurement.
{"formula": "KMn4(PO4)3", "space_group": "Pnma", "property": "relaxed structure and formation energy", "method": {"name": "r²SCAN+U (U = 1.7 eV on Mn)", "program": "dft", "known_error": "On oxides and halides with a U in our tests, it missed measured formation enthalpies by 0.03 eV per atom and volumes by 1% on average. Its competing phases and elements may have used any of our builds. Put on one zero, their energies agreed within 0.13 meV per atom in nine of ten, but about one magnetic run in fifty ended in another state."}, "notes": ["A learned potential took the relaxation's first steps, and DFT finished it. No distortion of lower symmetry was looked for, except any that an order of spins or orbitals brings, so the crystal may be unstable against one.", "The hull is built from a list of measured and predicted phases of these elements, in the same method. Most of those were relaxed by a learned potential and then loosely by DFT, which in a few left the potential's cell as it was.", "The energies of the metals with a U, and of O₂, F₂ and Cl₂, each have a shift that is fitted to measured formation enthalpies.", "A label such as Mn1 counts that element's sites, in the structure's order.", "The formation energy is relative to bcc K, Mn's fitted energy, black P (measured enthalpies usually start from red P or else from white P, which lies higher) and O₂'s fitted energy.", "In our tests on oxides of divalent Mn or Ni, the gap in r²SCAN with a U was mostly too narrow, by up to 1.8 eV.", "r²SCAN+U can choose the wrong magnetic order, or give one to a crystal that really has none."], "structure": {"cell": {"a": 10.022, "b": 6.557, "c": 16.155}, "sites": [["K", "4c", 0.2414, 0.25, 0.2142], ["Mn", "4c", 0.0737, 0.25, 0.6262], ["Mn", "4c", 0.4646, 0.25, 0.6325], ["Mn", "8d", 0.245, 0.5007, 0.4484], ["P", "4c", 0.0249, 0.25, 0.06], ["P", "4c", 0.2964, 0.25, 0.7777], ["P", "4c", 0.4499, 0.25, 0.0528], ["O", "4c", 0.1045, 0.25, 0.4473], ["O", "4c", 0.1145, 0.25, 0.9795], ["O", "4c", 0.256, 0.25, 0.6854], ["O", "4c", 0.3769, 0.25, 0.4717], ["O", "4c", 0.4023, 0.25, 0.9597], ["O", "4c", 0.4516, 0.25, 0.7708], ["O", "8d", 0.0531, 0.0593, 0.1102], ["O", "8d", 0.1079, 0.5579, 0.5918], ["O", "8d", 0.2446, 0.0593, 0.8223]], "relaxed_in": "r²SCAN+U (U = 1.7 eV on Mn)", "before_relaxation": {"source": "a calculated one from the Materials Project", "space_group": "Pnma", "cell": {"a": 10.21, "b": 6.645, "c": 16.316}, "sites": [["K", "4c", 0.2488, 0.25, 0.2141], ["Mn", "4c", 0.0654, 0.25, 0.6268], ["Mn", "4c", 0.4568, 0.25, 0.6306], ["Mn", "8d", 0.2475, 0.5021, 0.447], ["P", "4c", 0.0283, 0.25, 0.0598], ["P", "4c", 0.2933, 0.25, 0.776], ["P", "4c", 0.458, 0.25, 0.0552], ["O", "4c", 0.111, 0.25, 0.4565], ["O", "4c", 0.1108, 0.25, 0.9765], ["O", "4c", 0.2501, 0.25, 0.6844], ["O", "4c", 0.3795, 0.25, 0.4674], ["O", "4c", 0.3959, 0.25, 0.9653], ["O", "4c", 0.4468, 0.25, 0.7677], ["O", "8d", 0.061, 0.0601, 0.1086], ["O", "8d", 0.0899, 0.5598, 0.5987], ["O", "8d", 0.244, 0.0597, 0.8213]]}}, "values": {"formation_energy_eV_per_atom": -2.459, "energy_above_hull_meV_per_atom": 0, "band_gap_eV": 3.39, "gap_is_direct": false, "least_direct_gap_eV": 3.55, "density_g_per_cm3": 3.4, "volume_Å3_per_atom": 13.27, "magnetic_order": "antiferromagnetic", "kind_of_order_is_decided_in_this_method": true, "net_moment_μB_per_formula_unit": 0.0, "dimensions_of_bonding": 3, "is_polar": false, "nearest_neighbours_Å": {"P–O": 1.52, "Mn–O": 2.06, "K–O": 2.68}, "neighbours": {"K": "6 O (2 at 2.68, 2 at 2.79 and 2 at 2.82 Å) [2 more O at 3.31 Å]", "Mn1": "5 O at 2.06 to 2.21 Å [1 more O at 2.91 Å]", "Mn2": "6 O (5 at 2.07 to 2.35 and 1 at 2.74 Å) [2 more O at 3.16 Å]", "Mn3": "6 O (5 at 2.07 to 2.22 and 1 at 2.72 Å) [2 more O at 3.25 to 3.33 Å]", "P1, P2 and P3": "4 O at 1.52 to 1.58 Å", "O1, O3 and O6": "1 P at 1.54 to 1.56 Å and 2 Mn at 2.06 to 2.26 Å", "O2 and O5": "1 P at 1.58 Å and 3 Mn at 2.21 to 2.35 Å", "O4": "1 P at 1.57 Å and 3 Mn (2 at 2.14 and 1 at 2.74 Å)", "O7 and O9": "1 P at 1.52 to 1.53 Å, 1 Mn at 2.07 Å (P–O–Mn 127 to 152°) and 1 K at 2.68 to 2.82 Å", "O8": "1 P at 1.52 Å, 2 Mn at 2.12 and 2.72 Å and 1 K at 2.79 Å"}, "shortest_distances_of_other_pairs_Å": {"Mn–P": 2.89, "Mn–Mn": 3.27}, "lowest_mixture_of_other_formulas": [{"formula": "Mn3(PO4)2", "space_group": "P2_1/c", "share_of_atoms": 0.65, "formation_energy_eV_per_atom": -2.431, "structure_is_from": "the Materials Project"}, {"formula": "KMnPO4", "space_group": "P-1", "share_of_atoms": 0.35, "formation_energy_eV_per_atom": -2.489, "structure_is_from": "the Materials Project"}], "energy_above_that_mixture_meV_per_atom": -7}, "notes_on_the_results": {"notes": ["Through its 5 O, Mn1 shares corners with 6 Mn (Mn–O–Mn 100 to 140°) and 5 P. Through its 6 O, Mn2 shares edges with 2 P, and corners with 6 Mn (Mn–O–Mn 103 to 140°) and 2 P. Through its 6 O, Mn3 shares edges with 2 Mn and 1 P, and corners with 4 Mn (Mn–O–Mn 100 to 118°) and 4 P. Through its 4 O, P1 shares an edge with 1 Mn, and corners with 6 Mn. Through its 4 O, P2 shares an edge with 1 Mn, and corners with 4 Mn. Through its 4 O, P3 shares edges with 2 Mn, and corners with 5 Mn. That count leaves out K.", "Another structure of this formula, one from the Materials Project in space group Pnnm, lies 1 meV per atom above the crystal, which counts as a tie, and has nearly the same volume.", "Occupations of the d shells' natural orbitals, out of 1 for each spin, with U = 1.7 eV on Mn: Mn1, majority 1.00 × 3, 0.99 × 2 and minority 0.09, 0.07, 0.04, 0.03, 0.02; Mn2, majority 1.00 × 4, 0.98 and minority 0.08, 0.05, 0.04, 0.03, 0.02; Mn3, majority 1.00 × 3, 0.99 × 2 and minority 0.08, 0.07, 0.03 × 2, 0.02.", "The band gap is indirect, from the zone-boundary point k = (0, 0.5, 0.5) to Γ. The least direct gap lies at Γ. Here k is in the reciprocal axes of the conventional cell."]}, "run_times": {"relaxation_and_ground_state": ["The learned potential PET-OMat, first guess at the structure, which DFT may not use (80 atoms): 17 s on 4 vCPUs (AMD EPYC).", "r²SCAN+U single point, 91 runs (spin-polarised): from 14 s (80 atoms, 6 k-points, light settings) to 2.4 min (80 atoms, 40 k-points) on 16 vCPUs (Intel Xeon), summing to 57 min.", "r²SCAN+U relaxation (80 atoms, 12 k-points, spin-polarised, 6 steps): 76 s on 16 vCPUs (Intel Xeon).", "r²SCAN+U single point with band energies, 3 runs (80 atoms, 40 k-points, spin-polarised): from 3.0 min (bands at 7 k-points) to 5.8 min (bands at 39 k-points) on 16 vCPUs (Intel Xeon), summing to 12 min.", "Together these used 19 vCPU-hours."]}}